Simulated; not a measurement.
{"formula": "Zr6MnGe2", "space_group": "P-62m", "property": "relaxed structure and formation energy", "method": {"name": "r²SCAN", "program": "dft", "known_error": "On magnetic metals in our tests, it missed measured formation enthalpies by 0.08 eV per atom and volumes by 2% on average. Its competing phases and elements may have used any of our builds. Put on one zero, their energies agreed within 0.13 meV per atom in nine of ten, but about one magnetic run in fifty ended in another state."}, "notes": ["A learned potential took the relaxation's first steps, and DFT finished it. No distortion of lower symmetry was looked for, except any that an order of spins or orbitals brings, so the crystal may be unstable against one.", "The hull is built from a list of measured and predicted phases of these elements, in the same method. Most of those were relaxed by a learned potential and then loosely by DFT, which in a few left the potential's cell as it was.", "In our tests the cohesive energies of 22 transition metals missed by 0.4 eV per atom on average, and a compound carries its elements' errors in proportion.", "The states at the Fermi level are averaged over about 0.1 eV.", "A label such as Zr1 counts that element's sites, in the structure's order.", "The formation energy is relative to ω-Zr (lower in r²SCAN than its usual form), antiferromagnetic δ-Mn (lower in r²SCAN than its usual form) and diamond Ge.", "Our list of phases has no other structure of this formula, so none was compared.", "r²SCAN can give a metal moments that are too large, or that the real one lacks, and can choose the wrong order."], "values": {"formation_energy_eV_per_atom": -0.501, "energy_above_hull_meV_per_atom": 65, "cohesive_energy_eV_per_atom": 5.52, "band_gap_eV": 0.0, "states_at_fermi_level_per_eV_per_atom": 0.87, "unenhanced_sommerfeld_coefficient_mJ_per_K2_per_mol_of_atoms": 2.06, "density_g_per_cm3": 6.84, "volume_Å3_per_atom": 20.17, "magnetic_order": "ferromagnetic", "kind_of_order_is_decided_in_this_method": true, "net_moment_μB_per_formula_unit": 2.29, "dimensions_of_bonding": 3, "is_polar": false, "nearest_neighbours_Å": {"Zr–Mn": 2.65, "Zr–Ge": 2.86}, "neighbours": {"Zr1": "4 Ge at 2.94 Å, 1 Mn at 3.07 Å and 8 Zr (2 at 3.16, 4 at 3.27 and 2 at 3.75 Å)", "Zr2": "2 Mn at 2.65 Å, 2 Ge at 2.86 Å and 10 Zr (8 at 3.16 to 3.27 and 2 at 3.75 Å)", "Mn": "9 Zr (6 at 2.65 and 3 at 3.07 Å)", "Ge": "9 Zr (3 at 2.86 and 6 at 2.94 Å)"}, "shortest_distances_of_other_pairs_Å": {"Mn–Mn": 3.75, "Ge–Ge": 3.75}, "lowest_mixture_of_other_formulas": [{"formula": "Zr2Ge", "space_group": "I4/mcm", "share_of_atoms": 0.667, "formation_energy_eV_per_atom": -0.806, "structure_is_by_analogy": true}, {"formula": "ZrMn2", "space_group": "P6_3/mmc", "share_of_atoms": 0.167, "formation_energy_eV_per_atom": -0.171, "structure_is_from": "the Materials Project"}, {"formula": "Zr", "share_of_atoms": 0.167}], "energy_above_that_mixture_meV_per_atom": 65}, "structure": {"cell": {"a": 7.475, "c": 3.752}, "sites": [["Zr", "3f", 0.4103, 0, 0], ["Zr", "3g", 0.7502, 0, 0.5], ["Mn", "1a", 0, 0, 0], ["Ge", "2d", "1/3", "2/3", 0.5]], "relaxed_in": "r²SCAN", "before_relaxation": {"source": "a calculated one from the Open Quantum Materials Database", "space_group": "P-62m", "cell": {"a": 7.603, "c": 3.55}, "sites": [["Zr", "3f", 0.4085, 0, 0], ["Zr", "3g", 0.7519, 0, 0.5], ["Mn", "1a", 0, 0, 0], ["Ge", "2d", "1/3", "2/3", 0.5]]}}, "run_times": {"relaxation_and_ground_state": ["The learned potential PET-OMat, first guess at the structure, which DFT may not use (9 atoms): 10 s on 4 vCPUs (AMD EPYC).", "r²SCAN single point, 8 runs (9 atoms): from 14 s (63 k-points, spin-polarised) to 54 s (624 k-points, spin-polarised) on 4 vCPUs (AMD EPYC), summing to 4.2 min.", "r²SCAN single point, 5 runs (spin-polarised): from 18 s (18 atoms, 162 k-points, light settings) to 61 s (18 atoms, 312 k-points) on 16 vCPUs (AMD EPYC), summing to 3.1 min.", "r²SCAN relaxation, 2 runs (spin-polarised): 18 s (9 atoms, 250 k-points, 6 steps) and 36 s (18 atoms, 112 k-points, 4 steps) on 16 vCPUs (AMD EPYC).", "r²SCAN single point with band energies (9 atoms, 624 k-points, bands at 132 k-points, spin-polarised): 25 s on 16 vCPUs (AMD EPYC).", "Together these used 88 vCPU-minutes."]}}